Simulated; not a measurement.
{"material": "Pm-3n V₃Si(100) on Imm2 Cu₂SnTe₃(010)", "family": "joints between two conductors", "design": {"substrate": "Cu2SnTe3", "film": "V3Si", "fit": 1}, "method": "One abrupt interface between two stoichiometric slabs in vacuum, at 0 K, with the film strained to the substrate. Indices are on the axes of each space group's standard setting. Each crystal was relaxed beforehand in r²SCAN+rVV10 in VASP. The learned potential PET-MAD ranked its faces and endings, and with D3 chose the arrangement, and but for magnetic metals and some other magnets set the film's thinning and inner displacements and each slab's far face, which DFT holds as they are. r²SCAN+rVV10 in our DFT code (PAW, 480 eV, dipole correction) relaxed up to 6 Å on each side of the interface, and the same atoms of each slab alone, for up to three pairs of endings. The values are those of the pair with the highest work of separation less the cost of its two cuts, which is the potential's less what the bare slabs gain in DFT.", "check_against_measurements": {"summary": "The works were compared with published values for 30 pairs. The 6 pairs of solid elements, whose values rest on estimated surface energies, were 0.27 J/m² off (root mean square), but the 24 of a metal on a carbide, nitride or boride, mostly measured as liquid drops and then raised by 28% (the median by which the solid metals' calculated surface energies exceed their liquids' measured surface tensions), were 1.3 J/m² too high on average, and their differences hardly beat predicting none (1.15 against 1.26 J/m²). The work functions of 41 faces, nearly all of elements, were 0.31 eV off, and 0.11 eV too low on average. Works between other compounds, and the distance, are unchecked. About a fifth of the library was added after this comparison: most of its magnets, ordered alloys and semimetals, every crystal of over 24 atoms, and those with Pr, Nd or a noble gas.", "properties": {"work of separation": {"bar": "missed, with an error in a change of 1.18 J/m², against a bar of 0.45 and 1.44 for predicting no change", "least_change_taken_as_resolved": "1.45 J/m²"}, "contact potential": {"bar": "missed, with an error in a change of 0.41 eV, against a bar of 0.30 and 0.82 for predicting no change", "least_change_taken_as_resolved": "0.45 eV"}}}, "warnings": ["V₃Si is taken to have no magnetic order, and so has no spin here, whether or not r²SCAN would give it a moment.", "Nothing tests how far the two crystals would react in time, or whether this interface could be grown. Other faces, endings or oxygen contents can give very different values."], "caution": "Some of these results are doubtful; see the notes after them.", "substrate": {"formula": "Cu2SnTe3", "space_group": "Imm2", "lattice_lengths_A": [4.349, 12.919, 6.039], "face": "(010)", "cells_in_the_ending": 1, "outer_planes_before_relaxing": "CuTe, SnTe at 2.3 Å", "on_the_relaxed_bare_face": "each element's outermost atom lies at a depth of 0.0 Å for Te, 0.7 Å for Cu and 2.4 Å for Sn", "bare_work_function_eV": 4.55}, "film": {"formula": "V3Si", "space_group": "Pm-3n", "lattice_lengths_A": [4.673, 4.673, 4.673], "face": "(100)", "cells_in_the_ending": 1, "outer_planes_before_relaxing": "V, V₂Si at 1.2 Å, V at 2.3 Å", "on_the_relaxed_bare_face": "each element's outermost atom lies at a depth of 0.0 Å for V and 1.1 Å for Si", "note": "The lattice lengths are the unstrained crystal's, and the bare levels the strained film's.", "bare_work_function_eV": 3.73}, "fit": "6 cells of V₃Si(100) on 5 of Cu₂SnTe₃(010), with [012] along [201], in 131.3 Å² and 180 atoms; the film is strained by +4.0% and −3.7% in the plane and +0.2% along its normal", "values": {"work_of_separation_J_per_m2": 2.41, "shortest_distance_across_A": 2.38, "contact_potential_eV": -0.82}, "standard_errors": {}, "definitions": {"work_of_separation_J_per_m2": "The energy to part the interface into two relaxed slabs, with the film still strained.", "shortest_distance_across_A": "The shortest distance between an atom of the substrate and one of the film.", "contact_potential_eV": "The film's work function less the substrate's, on the bare faces that join."}, "search": ["the learned potential PET-MAD, with D3's dispersion, relaxed 32 placings of 2 pairs of endings, and has a work of separation of 2.66 J/m² for this one", "Cu₂SnTe₃ ends, before relaxing and in one cell of its face, in CuTe, SnTe at 2.3 Å", "V₃Si ends, before relaxing and in one cell of its face, in V, V₂Si at 1.2 Å, V at 2.3 Å"], "other_endings": ["in the same DFT with V₃Si ending in V₂Si, V at 1.2 Å, V₂Si at 2.3 Å, which ranks 0.48 J/m² behind: contact potential −0.20 eV and work of separation 1.82 J/m², with a bare work function of 4.35 eV for V₃Si and Si–Cu nearest across (its joined cell's furthest atom, of Cu, moved 4.35 Å; less sure, for a rearranged joined cell and the start of a reaction or of mixing)"], "bonding": "shortest distance across 2.38 Å (Si–Cu, the film's atom first); contacts within 1.17 times their covalent radii and 0.7 Å of both atoms' shortest: Si–Cu 3.0 per nm² at 2.38–2.52 Å, V–Cu 15.2 per nm² at 2.53–2.84 Å, V–Te 18.3 per nm² at 2.64–3.03 Å, Si–Te 0.8 per nm² at 2.87 Å, V–Sn 1.5 per nm² at 3.03–3.12 Å", "structure": {"cell_A": [[-8.699, 6.039, 0.0], [-4.349, -12.077, 0.0], [0.0, 0.0, 35.84]], "symbols": "Te Cu Sn Te Cu Te Te Cu Sn Te Cu Te Te Cu Sn Te Cu Te Te Cu Sn Te Cu Te Te Cu Sn Te Cu Te Te Cu Sn Te Cu Te Te Cu Sn Te Cu Te Te Cu Sn Te Cu Te Te Cu Sn Te Cu Te Te Cu Sn Te Cu Te V V Si V V V Si V V V Si V V V Si V V V Si V V V Si V V V Si V V V Si V V V Si V V V Si V V V Si V V V Si V V V Si V V V Si V V V Si V V V Si V V V Si V V V Si V V V Si V V V Si V V V Si V V V Si V V V Si V V V Si V V V Si V V V Si V V V Si V V V Si V V V Si V V V Si V", "substrate_atoms": 60, "positions_from_the_learned_potential_A": [[-6.53, -1.51, 6.72], [-8.71, -6.49, 7.43], [-6.53, -2.84, 9.12], [-4.36, -4.67, 9.17], [-4.35, -6.03, 11.35], [-6.52, -1.34, 11.47], [-4.25, -4.55, 13.39], [-6.39, -3.12, 13.26], [-8.32, -7.08, 14.12], [-6.95, -2.26, 17.06], [-6.72, -4.7, 17.88], [-8.58, -6.53, 17.52], [-6.53, 4.52, 6.72], [-8.71, -0.46, 7.43], [-6.53, 3.2, 9.12], [-4.36, 1.37, 9.17], [-4.35, 0.0, 11.35], [-10.87, -7.37, 11.47], [-4.41, 1.57, 13.37], [-6.6, 2.84, 13.2], [-8.1, 0.46, 15.79], [-6.57, 4.39, 15.25], [-5.81, 3.35, 17.72], [-8.56, 3.13, 17.51], [-2.19, -1.51, 6.72], [-4.36, -6.49, 7.43], [-2.18, -2.84, 9.12], [-8.71, 1.37, 9.17], [-8.7, 0.0, 11.35], [-2.17, -1.34, 11.47], [-8.81, 1.65, 13.3], [-2.2, -2.99, 13.44], [-6.4, -5.04, 15.21], [-2.74, -1.61, 15.51], [-2.51, -2.75, 17.8], [-4.0, -4.91, 17.49], [-6.53, -7.55, 6.72], [-4.36, -0.46, 7.43], [-6.53, -8.87, 9.12], [-4.36, -10.71, 9.17], [-4.35, -12.07, 11.35], [-6.52, -7.37, 11.47], [-4.31, -10.4, 13.36], [-6.56, -9.1, 13.59], [-5.42, -0.84, 14.6], [-6.04, -8.52, 16.17], [-6.0, -10.69, 17.49], [-4.61, 0.99, 17.5], [-10.88, -1.51, 6.72], [-8.71, 5.58, 7.43], [-10.88, -2.84, 9.12], [-8.71, -4.67, 9.17], [-8.7, -6.03, 11.35], [-10.87, -1.34, 11.47], [-8.74, -4.19, 13.33], [-10.91, -2.83, 13.63], [-0.26, 0.09, 15.71], [-10.61, -1.11, 15.72], [-9.11, -1.16, 17.83], [-11.79, -3.72, 17.49], [-11.69, -3.23, 29.06], [-5.16, -10.35, 29.06], [-5.16, -7.8, 29.12], [-2.98, -6.79, 28.14], [-4.58, -8.81, 26.83], [-5.74, -6.79, 26.83], [-10.6, -2.77, 26.83], [-2.98, -6.79, 25.69], [-11.68, -3.24, 24.53], [-5.16, -10.35, 24.53], [-5.16, -7.8, 24.53], [-2.99, -6.79, 23.39], [-4.61, -8.8, 22.21], [-5.73, -6.81, 22.2], [-10.61, -2.77, 22.29], [-2.99, -6.8, 20.9], [-11.69, -3.22, 20.06], [-5.14, -10.35, 19.88], [-5.19, -7.8, 19.88], [-2.85, -7.1, 18.56], [-9.51, 2.81, 29.06], [-2.98, -4.31, 29.06], [-2.99, -1.76, 29.12], [-0.81, -0.75, 28.14], [-2.41, -2.77, 26.83], [-3.56, -0.75, 26.83], [-8.42, 3.27, 26.83], [-0.81, -0.76, 25.69], [-9.51, 2.79, 24.53], [-2.98, -4.31, 24.53], [-2.98, -1.76, 24.53], [-0.81, -0.75, 23.38], [-2.41, -2.77, 22.21], [-3.55, -0.73, 22.22], [-8.42, 3.26, 22.22], [-0.81, -0.74, 20.91], [-9.54, 2.76, 19.98], [-2.96, -4.33, 19.96], [-2.96, -1.72, 19.92], [-0.82, -0.69, 18.68], [-2.99, 0.79, 29.06], [-5.16, -0.29, 29.06], [-5.16, 2.27, 29.12], [-7.33, -8.8, 28.14], [-4.58, 1.25, 26.83], [-5.74, 3.27, 26.83], [-1.9, 1.26, 26.83], [-7.33, -8.81, 25.69], [-2.99, 0.78, 24.53], [-5.16, -0.28, 24.53], [-5.16, 2.26, 24.53], [-7.33, -8.81, 23.36], [-4.59, 1.26, 22.18], [-5.74, 3.27, 22.22], [-1.91, 1.27, 22.18], [-7.35, -8.81, 20.87], [-2.95, 0.85, 19.81], [-5.15, -0.26, 19.93], [-5.21, 2.34, 19.93], [-7.41, -8.77, 18.49], [-9.51, -7.26, 29.06], [-7.33, 3.74, 29.06], [-11.68, -5.78, 29.12], [-9.51, -4.78, 28.14], [-11.11, -6.8, 26.83], [-12.26, -4.78, 26.83], [-8.42, -6.79, 26.83], [-9.51, -4.78, 25.69], [-9.51, -7.27, 24.53], [-7.33, 3.74, 24.53], [-11.68, -5.79, 24.53], [-9.5, -4.79, 23.41], [-11.13, -6.8, 22.22], [-12.27, -4.78, 22.22], [-8.42, -6.81, 22.22], [-9.52, -4.78, 20.96], [-9.55, -7.22, 19.96], [-7.36, 3.77, 19.93], [-11.68, -5.79, 19.93], [-9.49, -4.35, 18.73], [-5.16, -5.25, 29.06], [-7.33, -6.33, 29.06], [-7.33, -3.77, 29.12], [-5.16, -2.77, 28.14], [-6.76, -4.79, 26.83], [-7.91, -2.77, 26.83], [-4.07, -4.78, 26.83], [-5.16, -2.77, 25.69], [-5.16, -5.26, 24.53], [-7.33, -6.32, 24.53], [-7.33, -3.78, 24.53], [-5.16, -2.76, 23.39], [-6.75, -4.8, 22.25], [-7.9, -2.74, 22.27], [-4.06, -4.79, 22.23], [-5.13, -2.77, 20.95], [-5.13, -5.28, 19.97], [-7.31, -6.31, 19.96], [-7.29, -3.78, 20.04], [-5.05, -2.7, 18.76], [-7.34, -1.22, 29.06], [-9.51, -2.3, 29.06], [-9.51, 0.25, 29.12], [-7.33, 1.26, 28.14], [-8.93, -0.76, 26.83], [-10.08, 1.26, 26.83], [-6.25, -0.76, 26.83], [-7.33, 1.26, 25.69], [-7.34, -1.23, 24.53], [-9.51, -2.29, 24.53], [-9.51, 0.25, 24.53], [-7.33, 1.25, 23.37], [-8.93, -0.74, 22.19], [-10.07, 1.23, 22.19], [-6.26, -0.75, 22.19], [-7.34, 1.25, 20.87], [-7.27, -1.25, 19.78], [-9.46, -2.29, 20.13], [-9.52, 0.22, 19.8], [-7.25, 1.05, 18.57]], "relaxed_positions_A": [[-6.53, -1.51, 6.72], [-8.71, -6.49, 7.43], [-6.53, -2.84, 9.12], [-4.36, -4.67, 9.17], [-4.35, -6.03, 11.35], [-6.52, -1.34, 11.47], [-4.2, -4.55, 13.39], [-6.37, -3.18, 13.22], [-8.4, -7.09, 14.02], [-7.23, -2.51, 17.07], [-6.63, -4.83, 17.87], [-8.6, -6.54, 17.51], [-6.53, 4.52, 6.72], [-8.71, -0.46, 7.43], [-6.53, 3.2, 9.12], [-4.36, 1.37, 9.17], [-4.35, 0.0, 11.35], [-10.87, -7.37, 11.47], [-4.41, 1.53, 13.4], [-6.57, 2.86, 13.23], [-7.95, 0.4, 15.73], [-6.61, 4.46, 15.26], [-5.81, 3.33, 17.73], [-8.56, 3.11, 17.47], [-2.19, -1.51, 6.72], [-4.36, -6.49, 7.43], [-2.18, -2.84, 9.12], [-8.71, 1.37, 9.17], [-8.7, 0.0, 11.35], [-2.17, -1.34, 11.47], [-8.78, 1.64, 13.3], [-2.16, -2.96, 13.48], [-6.37, -5.17, 15.12], [-2.7, -1.55, 15.54], [-2.55, -2.73, 17.82], [-4.01, -4.93, 17.47], [-6.53, -7.55, 6.72], [-4.36, -0.46, 7.43], [-6.53, -8.87, 9.12], [-4.36, -10.71, 9.17], [-4.35, -12.07, 11.35], [-6.52, -7.37, 11.47], [-4.3, -10.4, 13.34], [-6.57, -9.15, 13.61], [-5.4, -0.92, 14.6], [-6.01, -8.62, 16.21], [-6.06, -10.74, 17.58], [-4.63, 0.98, 17.49], [-10.88, -1.51, 6.72], [-8.71, 5.58, 7.43], [-10.88, -2.84, 9.12], [-8.71, -4.67, 9.17], [-8.7, -6.03, 11.35], [-10.87, -1.34, 11.47], [-8.75, -4.17, 13.34], [-10.93, -2.81, 13.65], [-0.2, 0.23, 15.78], [-10.6, -1.06, 15.69], [-9.08, -0.91, 17.83], [-11.54, -3.69, 17.4], [-11.7, -3.23, 29.08], [-5.17, -10.35, 29.08], [-5.18, -7.79, 29.14], [-3.0, -6.79, 28.17], [-4.6, -8.8, 26.85], [-5.75, -6.79, 26.85], [-10.61, -2.76, 26.85], [-3.0, -6.79, 25.71], [-11.7, -3.24, 24.55], [-5.17, -10.34, 24.55], [-5.18, -7.8, 24.55], [-3.0, -6.79, 23.4], [-4.6, -8.8, 22.2], [-5.73, -6.81, 22.2], [-10.61, -2.77, 22.28], [-3.0, -6.79, 20.9], [-11.68, -3.21, 19.99], [-5.14, -10.34, 19.91], [-5.19, -7.8, 19.88], [-2.88, -7.12, 18.52], [-9.53, 2.81, 29.08], [-3.0, -4.31, 29.08], [-3.0, -1.75, 29.14], [-0.83, -0.75, 28.17], [-2.42, -2.77, 26.85], [-3.58, -0.75, 26.85], [-8.44, 3.28, 26.85], [-0.83, -0.75, 25.71], [-9.53, 2.8, 24.55], [-3.0, -4.3, 24.55], [-3.0, -1.76, 24.55], [-0.83, -0.74, 23.39], [-2.43, -2.75, 22.19], [-3.59, -0.72, 22.22], [-8.44, 3.28, 22.23], [-0.85, -0.71, 20.91], [-9.58, 2.8, 19.97], [-3.0, -4.3, 19.95], [-3.01, -1.7, 19.93], [-0.87, -0.8, 18.65], [-3.0, 0.8, 29.08], [-5.17, -0.28, 29.08], [-5.18, 2.27, 29.14], [-7.35, -8.8, 28.17], [-4.6, 1.26, 26.85], [-5.75, 3.28, 26.85], [-1.91, 1.26, 26.85], [-7.35, -8.8, 25.71], [-3.0, 0.79, 24.55], [-5.17, -0.27, 24.55], [-5.18, 2.27, 24.55], [-7.35, -8.8, 23.39], [-4.62, 1.28, 22.18], [-5.76, 3.29, 22.21], [-1.93, 1.28, 22.21], [-7.35, -8.81, 20.87], [-3.0, 0.87, 19.85], [-5.2, -0.26, 19.93], [-5.22, 2.36, 19.94], [-7.42, -8.77, 18.51], [-9.53, -7.25, 29.08], [-7.35, 3.74, 29.08], [-11.7, -5.78, 29.14], [-9.52, -4.77, 28.17], [-11.12, -6.79, 26.85], [-12.28, -4.77, 26.85], [-8.44, -6.79, 26.85], [-9.52, -4.77, 25.71], [-9.53, -7.26, 24.55], [-7.35, 3.75, 24.55], [-11.7, -5.78, 24.55], [-9.51, -4.77, 23.42], [-11.15, -6.78, 22.22], [-12.27, -4.77, 22.19], [-8.43, -6.79, 22.23], [-9.5, -4.76, 20.92], [-9.56, -7.21, 19.95], [-7.38, 3.76, 19.88], [-11.69, -5.81, 19.92], [-9.22, -4.21, 18.6], [-5.18, -5.24, 29.08], [-7.35, -6.32, 29.08], [-7.35, -3.76, 29.14], [-5.17, -2.76, 28.17], [-6.77, -4.78, 26.85], [-7.93, -2.76, 26.85], [-4.09, -4.77, 26.85], [-5.17, -2.76, 25.71], [-5.18, -5.25, 24.55], [-7.35, -6.31, 24.55], [-7.35, -3.77, 24.55], [-5.17, -2.74, 23.4], [-6.77, -4.79, 22.25], [-7.93, -2.74, 22.27], [-4.07, -4.78, 22.25], [-5.15, -2.77, 20.95], [-5.14, -5.29, 19.97], [-7.31, -6.3, 19.94], [-7.27, -3.78, 20.07], [-5.1, -2.67, 18.74], [-7.35, -1.21, 29.08], [-9.52, -2.29, 29.08], [-9.52, 0.26, 29.14], [-7.35, 1.27, 28.17], [-8.95, -0.75, 26.85], [-10.1, 1.27, 26.85], [-6.26, -0.75, 26.85], [-7.35, 1.26, 25.71], [-7.35, -1.22, 24.55], [-9.52, -2.29, 24.55], [-9.52, 0.26, 24.55], [-7.36, 1.26, 23.4], [-8.97, -0.73, 22.18], [-10.08, 1.24, 22.21], [-6.28, -0.74, 22.2], [-7.36, 1.28, 20.89], [-7.31, -1.24, 19.76], [-9.47, -2.27, 20.09], [-9.56, 0.28, 19.83], [-7.26, 1.08, 18.6]], "largest_force_eV_per_A": 0.076}, "notes_on_the_results": {"warnings": ["Cu₂SnTe₃ has few states at its Fermi level, which its faces, strain or doping can therefore move, and it's calculated without spin–orbit coupling.", "The joined cell has rearranged, moving an atom of Cu in Cu₂SnTe₃ by 2.8 Å, and another search could end elsewhere.", "The crystals have begun to react or mix, and the values include that. These atoms have lost at least half of their shortest bonds to their own crystal, and are bonded to the other: 1 Te of Cu₂SnTe₃ (from Sn to V) and 1 Te of Cu₂SnTe₃ (from Cu to V)."]}, "run_times": ["structure search with the learned potential PET-MAD and D3 (180 atoms): 513 s on 16 vCPUs (AMD EPYC).", "r²SCAN+rVV10 relaxation of a slab in our DFT code, 6 runs (60 to 180 atoms): 79 to 2,005 s each on 16 vCPUs (AMD EPYC, Intel Xeon).", "r²SCAN+rVV10 single point of a slab in our DFT code, 4 runs (120 to 180 atoms): 263 to 1,133 s each on 60 vCPUs (AMD EPYC, Intel Xeon).", "r²SCAN+rVV10 single point of a slab in our DFT code (60 atoms): 132 s on 16 vCPUs (AMD EPYC)."]}